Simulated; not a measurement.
{"formula": "Pr2Ni2Sn", "space_group": "Immm", "property": "Bader charges", "method": {"name": "r²SCAN, with Bader's analysis of the density", "program": "our DFT code", "known_error": "In our tests on ten compounds of lanthanides with 4f in the core, our DFT code's charge on the lanthanide was 0.03 to 0.08 e higher than VASP's, and no other element's differed by more."}, "notes": ["A Bader charge is not an oxidation state: in a salt it's usually smaller, and in an alloy it also counts how the atoms share the space.", "Our own script averages the atoms' charges, and gives any maximum of the density on a bond between two like atoms of a non-metal or metalloid to those atoms.", "Electrons between the atoms, as in an electride, count as an atom's unless the density has a maximum there.", "The values leave out spin–orbit coupling.", "The remaining notes are on the crystal's structure and ground state.", "Pr is calculated as trivalent, with its 4f electrons held in the core, so their moment and levels are left out. Its PAW file is pslibrary's, regenerated with an added f projector that was set by agreement with VASP.", "The ground state's values with spin–orbit coupling are our DFT code's without it, plus the changes that VASP finds in r²SCAN, since our DFT code can't add it with our PAW files that hold 4f electrons in the core."], "values": {"mean_charges_e": {"Pr": 1.32, "Ni": -0.85, "Sn": -0.93}, "mean_basin_volumes_Å3": {"Pr": 21.6, "Ni": 18.7, "Sn": 28.2}}, "structure": {"cell": {"a": 4.351, "b": 5.735, "c": 8.731}, "sites": [["Pr", "4i", 0, 0, 0.2983], ["Ni", "4g", 0, 0.2895, 0], ["Sn", "2b", 0, 0.5, 0.5]], "relaxed_in": "r²SCAN", "starting_structure": "a calculated one from the Materials Project"}, "ground_state": {"method": "r²SCAN", "program": "our DFT code", "energy_above_hull_meV_per_atom": 48, "magnetic_order_without_4f_moments": "none"}, "run_times": {"this_property": ["Our DFT code, r²SCAN single point with Bader charges (5 atoms, 864 k-points): 29 s on 4 vCPUs (AMD EPYC)."]}}